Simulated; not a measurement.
{"formula": "HgCd2SeS2", "space_group": "Cmc2_1", "property": "point defect", "of": {"defect": "Se on S's site"}, "method": {"name": "HSE06 supercell at one k-point, with the atoms held where r²SCAN+rVV10 left them after a search in PBEsol, and corrected for its size", "program": "VASP 6.6.1, with our DFT code for the band gap and the permittivities, and pydefect 0.10.1 for the correction"}, "notes": ["Charges from +2 to −2 were calculated, in a supercell of 48 atoms whose images lie 10.0 Å apart. There, at one mean-value k-point, away from Γ, VASP relaxed 17 defect structures with PBEsol, and then, with r²SCAN+rVV10, the best at each charge that the defect held. A relaxation stops, often at its first step in the second functional, once it is predicted to gain under 4 meV more in the first or 8 meV in the second, and that gain is counted. One that runs out of steps may have up to 50 meV left. The size correction (after Kumagai and Oba) uses a static permittivity of 11.2 to 13.3 by axis.", "An electron that might trap itself beside it wasn't sought. Only the nearest neighbours are listed, so longer bonds may be left out.", "The remaining notes are on the crystal's structure and ground state.", "Without spin–orbit coupling, a narrow gap in r²SCAN+rVV10 of a compound of Sb, Te, Hg or Tl can be too wide as well as too narrow."], "structure": {"cell": {"a": 12.623, "b": 7.278, "c": 6.87}, "sites": [["Hg", "4a", 0, 0.1774, 0], ["Cd", "8b", 0.1722, 0.3383, 0.4831], ["Se", "4a", 0, 0.1718, 0.6115], ["S", "8b", 0.1696, 0.3363, 0.114]], "relaxed_in": "r²SCAN+rVV10", "starting_structure": "a calculated one from the Alexandria database"}, "values": {"host_band_gap_eV": 1.39, "stable_charges": [0], "transition_levels": []}, "ground_state": {"method": "r²SCAN+rVV10", "program": "our DFT code", "energy_above_hull_meV_per_atom": 29, "magnetic_order": "none"}, "notes_on_the_results": {"notes": ["VASP then ran HSE06 on one of the defect's structures and on the perfect cell, with the atoms held. Those are the states that were stable in r²SCAN or might become so, and the hybrid hasn't tested any other charge. The valence-band top is the perfect cell's highest level, moved by r²SCAN's step from its k-point to the true top, and the gap of 1.4 eV is HSE06's by our DFT code. These values leave out spin–orbit coupling, which narrows the ground state's gap by 0.03 eV.", "The defect is neutral at every Fermi level, with no level found in the gap. No positive state was found to be stable in the gap. No negative state was found to be stable in the gap.", "Counting from the valence-band top, the study from r²SCAN+rVV10's energies, in the same gap, has no level in the gap.", "At a charge of 0, it has 3 Cd at 2.62 Å and 1 Hg at 2.65 Å, where S had 3 Cd at 2.53 Å and 1 Hg at 2.56 Å."], "on_the_method": {"known_error": "This sort of defect wasn't checked systematically, but donors' levels deeper than 0.1 eV were 0.3 eV from measured ones on average, and anion vacancies' 0.5 eV."}}, "run_times": {"this_property": ["Our DFT code, r²SCAN single point, 2 runs (12 atoms): 14 s (36 k-points) and 27 s (120 k-points) on 4 vCPUs (AMD EPYC).", "Our DFT code, r²SCAN single point with band energies (12 atoms, 72 k-points, bands at 84 k-points): 18 s on 16 vCPUs (AMD EPYC).", "Our DFT code, r²SCAN single point with band energies (12 atoms, 72 k-points, bands at 4 k-points): 24 s on 4 vCPUs (AMD EPYC).", "Our DFT code, HSE06 single point (12 atoms, 60 k-points): 1.8 min on 16 vCPUs (AMD EPYC).", "Our DFT code, r²SCAN single point with band energies (12 atoms, 64 k-points, bands at 4 k-points): 17 s on 4 vCPUs (AMD EPYC).", "Our DFT code, r²SCAN DFPT Γ-point phonons, permittivity and Born charges with their ground state (12 atoms, 72 k-points, further k-points of its own for the field's response): 1.8 min on 16 vCPUs (AMD EPYC).", "pydefect, finite-size charge corrections, 14 runs: 2 s each on 4 vCPUs (Intel Xeon), summing to 28 s.", "Its runs, timed or not, include those on the perfect crystal, and the semilocal search for the defect's structures."]}}